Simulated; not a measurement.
{"formula": "HfS2", "space_group": "Fd-3m", "property": "orbital make-up of the electronic states", "method": {"name": "r²SCAN, with Löwdin's projections of the states", "program": "our DFT code", "known_error": "In our tests on 61 crystals, our DFT code and VASP agreed within 0.05 eV on a centre and 1 point on a share nine times in ten, but another choice of orbitals often changes a share by 10 to 60% of itself, and typically moves a centre by 0.1 eV, or by 0.3 for an early metal's d and 0.7 for a metal's p."}, "notes": ["Our DFT code projects the states on free atoms' orbitals, made orthogonal by Löwdin's method, and our own script averages over energy, so counts and shares are approximate.", "A shell's centre is the mean energy of the middle 80% of its filled states, over all its element's atoms, and its marks are the means around their 10% and 90% points. Its count includes its share of the bonds, so a formally empty shell has one too.", "Energies are from the valence-band top, and states are counted down to −17 eV. A shell may have gaps between its marks, so its centre is a mean and needn't be a level. Weight in a distant band can pull a mark far out, and the centre too.", "The shares of the highest filled and the lowest empty state are means over any states that are degenerate with them. Those within 0.3 eV can differ, since a flatter band nearby can outweigh that state.", "The rest of the states lies in shells that aren't named, such as most elements' outer s, or in no orbital, as between the atoms. Most metals' empty p shells aren't projected on, so their neighbours' counts and shares take in part of that weight.", "These states are calculated without spin–orbit coupling, which would split Hf 5d."], "values": {"filled_shells": {"Hf 5d": {"electrons_per_atom": 2.6, "centre_eV": null, "lower_mark_eV": null, "upper_mark_eV": -1.5}, "S 3p": {"electrons_per_atom": 4.6, "centre_eV": -2.32, "lower_mark_eV": -4.0, "upper_mark_eV": -0.8}}, "shares_within_0.3_eV_of_the_valence_band_top_percent": {"S 3p": 94, "Hf 5d": 4, "the rest": 2}, "shares_within_0.3_eV_of_the_conduction_band_bottom_percent": {"Hf 5d": 87, "S 3p": 9, "the rest": 4}, "shares_of_the_highest_filled_state_percent": {"S 3p": 98, "the rest": 2}, "shares_of_the_lowest_empty_state_percent": {"Hf 5d": 93, "S 3p": 3, "the rest": 3}}, "structure": {"origin_choice": 2, "cell": {"a": 10.359}, "sites": [["Hf", "16c", 0, 0, 0], ["S", "32e", 0.246, 0.246, 0.246]], "relaxed_in": "r²SCAN", "starting_structure": "a calculated one from the Alexandria database"}, "ground_state": {"method": "r²SCAN", "program": "our DFT code", "energy_above_hull_meV_per_atom": 9, "magnetic_order": "none"}, "notes_on_the_results": {"notes": ["Part of Hf 5d lies far down, among the s bands, which pull its lower mark down to −11.6 eV, and can pull its centre too, which comes out at −3.74 eV, so neither is given as a value.", "The remaining notes are on the crystal's structure and ground state.", "The crystal lies 9 meV per atom above another structure of this formula, one from the Materials Project in space group P-3m1.", "At its size, the gap in r²SCAN is typically 20 to 40% too narrow, by our tests, and can be under half the real one."]}, "run_times": {"this_property": ["Our DFT code, r²SCAN single point with density of states (12 atoms, 5×5×5 k-mesh, 10×10×10 k-mesh for the density of states): 8 s on 16 vCPUs (AMD EPYC)."]}}